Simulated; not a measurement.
{"formula": "PrBi2O4I", "space_group": "P4/mmm", "property": "Seebeck coefficient against doping and temperature", "of": {"carriers": "electrons"}, "method": {"name": "Boltzmann equation at a constant relaxation time, on r²SCAN's bands with spin–orbit coupling", "program": "VASP 6.6.1 and BoltzTraP2 26.3.1", "known_error": "In our only tests with gaps over 1 eV in r²SCAN, on three oxides and TiCoSb, whose gaps reach 2.2 eV, it fell short of all 14 measured coefficients, typically by a third."}, "notes": ["The bands are VASP's, with its own PAW files, since our DFT code can't give spin–orbit coupling with the PAW files that we made to hold 4f in the core. So their gap without the coupling can differ from the ground state's.", "BoltzTraP2 interpolated the bands from 224 k-points that symmetry leaves distinct, and misses further points near the edges by about 1 meV.", "Each mass is that of one parabolic band with as many electrons and the same conductivity or Seebeck coefficient.", "The values without an axis are for grains of all orientations side by side.", "While one sign of carrier conducts, the coefficient depends on how the relaxation time changes with energy, and not on its length. The second set of values has scattering in proportion to the density of states, which in doped crystals missed measurements by more, nearly always falling short, and sometimes had the wrong sign.", "The highest power factor is sought among the dopings of 10¹⁷ to 10²¹ per cm³ that give the coefficient the carriers' own sign, and leave the Fermi level within 0.5 eV of the gap.", "Doping only moves the Fermi level in the static crystal's bands, which is crude at 10²¹ per cm³. Phonon drag and polarons are left out, and whether the crystal can be so doped or so heated isn't calculated.", "The remaining notes are on the crystal's structure and ground state.", "Pr is calculated as trivalent, with its 4f electrons held in the core, so their moment and levels are left out. Its PAW file is pslibrary's, regenerated with an added f projector that was set by agreement with VASP.", "Pr's filled 4f level can really lie above the anions' bands, and narrow the gap greatly.", "The gap in r²SCAN is typically 20 to 30% too narrow, by our tests.", "With spin–orbit coupling a gap in r²SCAN is usually too narrow, so it needn't be nearer the real one than the gap without.", "The ground state's values with spin–orbit coupling are our DFT code's without it, plus the changes that VASP finds in r²SCAN, since our DFT code can't add it with our PAW files that hold 4f electrons in the core."], "caution": "Some of these results are doubtful; see the notes after them.", "structure": {"cell": {"a": 3.993, "c": 9.766}, "sites": [["Pr", "1a", 0, 0, 0], ["Bi", "2h", 0.5, 0.5, 0.2598], ["O", "4i", 0, 0.5, 0.1519], ["I", "1b", 0, 0, 0.5]], "relaxed_in": "r²SCAN", "starting_structure": "a measured one from the Crystallography Open Database"}, "values": {"net_doping_per_cm3": [1e+18, 1e+19, 1e+20, 1e+21], "seebeck_coefficient_microvolt_per_K": {"300 K": [-335, -154, -44, null], "600 K": [-428, -236, -83, null], "900 K": [-482, -287, -116, null]}, "seebeck_coefficient_with_scattering_by_density_of_states_microvolt_per_K": {"300 K": [-282, -110, -14, null], "600 K": [-370, -180, -34, null], "900 K": [-420, -226, -57, null]}, "seebeck_coefficient_by_axis_microvolt_per_K": {"a": {"300 K": [-335, -154, -44, null], "600 K": [-428, -236, -85, null], "900 K": [-483, -289, -119, null]}, "c": {"300 K": [-336, -154, -39, null], "600 K": [-424, -232, -69, null], "900 K": [-471, -275, -94, null]}}, "conductivity_over_relaxation_time_1e18_per_ohm_m_s": {"300 K": [0.1, 0.99, 8.0, null], "600 K": [0.093, 0.91, 7.5, null], "900 K": [0.083, 0.81, 6.8, null]}, "conductivity_over_relaxation_time_by_axis_1e18_per_ohm_m_s": {"a": {"300 K": [0.13, 1.3, 10, null], "600 K": [0.12, 1.2, 9.8, null], "900 K": [0.11, 1.1, 8.9, null]}, "c": {"300 K": [0.043, 0.42, 3.3, null], "600 K": [0.039, 0.38, 3.0, null], "900 K": [0.034, 0.33, 2.5, null]}}, "fermi_level_above_the_conduction_band_bottom_eV": {"300 K": [-0.03, 0.04, 0.23, null], "600 K": [-0.13, 0.0, 0.22, null], "900 K": [-0.25, -0.06, 0.19, null]}, "conductivity_mass_in_electron_masses": {"300 K": [0.27, 0.28, 0.35, null], "600 K": [0.3, 0.31, 0.38, null], "900 K": [0.34, 0.35, 0.42, null]}, "seebeck_mass_in_electron_masses": {"300 K": [0.29, 0.29, 0.32, null], "600 K": [0.3, 0.3, 0.31, null], "900 K": [0.31, 0.31, 0.31, null]}, "highest_power_factor_over_relaxation_time_1e10_W_per_m_K2_s": {"300 K": 2.4, "600 K": 6.2, "900 K": 9.9}, "doping_at_that_power_factor_per_cm3": {"300 K": 1e+19, "600 K": 4e+19, "900 K": 5e+19}, "seebeck_coefficient_at_that_power_factor_microvolt_per_K": {"300 K": -134, "600 K": -143, "900 K": -157}}, "ground_state": {"method": "r²SCAN", "program": "our DFT code", "energy_above_hull_meV_per_atom": 0, "magnetic_order_without_4f_moments": "none"}, "notes_on_the_results": {"notes": ["The bands have a gap of 1.26 eV, against a gap of 1.60 eV without spin–orbit coupling. The 4f electrons of Pr are held in the core. That leaves out their moments, which would scatter the carriers, and their levels, which may lie in the gap and trap them.", "Within 0.3 eV of their bottom, the conduction bands have minima at Γ (one valley).", "The undoped values hang on the gap, and the coefficient above all on the assumption that electrons and holes have the same relaxation time. At 900 K they hold only for a perfect crystal, since a real one's defects can outnumber so few carriers. At 300 and 600 K the gap is too wide for the sums to give them.", "A null Seebeck coefficient at one doping is where the Fermi level would lie over 0.5 eV beyond the gap, which wasn't calculated.", "The remaining notes are on the crystal's structure and ground state.", "The ground state's band edges weren't searched for again with spin–orbit coupling, so its gap with that may be too wide."]}, "run_times": {"this_property": ["VASP, r²SCAN single point, 2 runs (8 atoms): 62 s (32 k-points, light settings) and 73 s (128 k-points) on 4 vCPUs.", "VASP, r²SCAN single point with band energies (8 atoms, 64 k-points, bands at 70 k-points): 5.8 min on 4 vCPUs (AMD EPYC).", "VASP, r²SCAN+SOC single point with band energies, 3 runs (8 atoms, 64 k-points): from 6.2 min (bands at 40 k-points) to 13 min (bands at 109 k-points) on 16 vCPUs (AMD EPYC), summing to 29 min.", "BoltzTraP2, band interpolation and Boltzmann transport (8 atoms, 6 bands, 224 irreducible k-points): 3 s on 4 vCPUs (Intel Xeon).", "BoltzTraP2, band interpolation and search for valleys (8 atoms, 6 bands, 224 irreducible k-points): 2 s on 4 vCPUs (Intel Xeon).", "Together these used 8.2 vCPU-hours."]}}